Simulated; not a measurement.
{"formula": "Sc3TiPt12", "space_group": "P4/mmm", "property": "optical response and colour of a metal", "method": {"name": "r²SCAN", "program": "dft", "known_error": "In our tests on 21 metals, its reflectance near 633 nm missed the measured one by 4 percentage points in the median, but by 19 to 28 in copper, TiN and AuAl₂, and in an earlier test by 38 in VN."}, "notes": ["The spectrum is that of independent particles, without local fields or spin–orbit coupling. The free electrons' damping isn't calculated, but taken as 0.1 eV. The transitions between bands are smeared by 0.1 eV, and their lifetimes, which would smooth peaks and dips, are left out.", "A reflectance is a flat surface's at normal incidence, and the colour is that of its mirror reflection in daylight. They and ε are means over polarisations. The film is free-standing and has that mean ε, and the sunlight is AM1.5G. The sphere is far smaller than the wavelength, and a value for a range is a mean over photon energy.", "The lowest plasmon is taken as the first energy at which ε₁ rises through zero with an ε₂ under 2, or under 5 if that zero is sharp. The strongest peak of energy loss can lie far higher. Over 8 eV ε₁ often grazes zero, so the plasmon can be many eV wide, and another zero could have counted. Its energy hasn't been tested against measurement."], "values": {"unscreened_plasma_energy_of_free_electrons_eV": 4.0, "least_unscreened_plasma_energy_over_polarisations_eV": 3.76, "polarisation_of_plasmon_and_onset": "none, as they are those of the mean ε", "lowest_plasmon_eV": 11.61, "interband_onset_eV": null, "reflectance_percent": {"450 nm": 61, "550 nm": 60, "633 nm": 56, "650 nm": 56}, "permittivity_at_633_nm": {"ε1": 17, "ε2": 31}, "interband_ε2": {"0.5 eV": 21, "0.75 eV": 24, "1 eV": 23, "1.25 eV": 27, "1.5 eV": 31, "2 eV": 32, "3 eV": 31, "5 eV": 8.4}, "colour_CIELAB": {"L*": 82, "a*": -2, "b*": -1, "C*": 2}, "sunlight_absorbed_by_an_opaque_piece_percent": 42, "daylight_through_a_10_nm_film_percent": 11, "width_of_hyperbolic_range_eV": 0.0, "absorption_of_a_small_sphere_in_water_um2_per_um3": {"400 to 700 nm": 7.3, "700 to 1350 nm": 3.1}, "mean_interband_ε2_from_800_to_2500_nm": 25}, "structure": {"cell": {"a": 3.963, "c": 15.852}, "sites": [["Sc", "1a", 0, 0, 0], ["Sc", "2g", 0, 0, 0.2502], ["Ti", "1b", 0, 0, 0.5], ["Pt", "1c", 0.5, 0.5, 0], ["Pt", "1d", 0.5, 0.5, 0.5], ["Pt", "2h", 0.5, 0.5, 0.2529], ["Pt", "4i", 0, 0.5, 0.1261], ["Pt", "4i", 0, 0.5, 0.3798]], "relaxed_in": "r²SCAN", "starting_structure": "a calculated one from the Alexandria database"}, "ground_state": {"method": "r²SCAN", "program": "dft", "energy_above_hull_meV_per_atom": 0, "magnetic_order": "none"}, "notes_on_the_results": {"notes": ["The free electrons' plasma energy is 4.00 eV (4.1 across c and 3.8 along c). The mean ε₁ first rises through zero at 0.68 eV, but with an ε₂ of 30 that is too damped to count as a plasmon. The lowest zero that is sharp, or has little loss, is the plasmon at 11.61 eV.", "Up to 8 eV, the mean ε₂ of the transitions between bands has a local peak of 37 at 2.3 eV. It is already over 1 at 0.3 eV, the lowest energy that is looked at, so no onset is given. A clear window, in which it stays under 1 just above the plasmon, is looked for only where the plasmon lies under 5 eV.", "The absorption of a small sphere of it in water has no strong, clear peak between 0.5 and 5 eV, but rises to 58 μm² per μm³ by 5 eV. The sphere's plasmon needs ε₁ near −3.5 and a small ε₂.", "From 2.79 eV to 2.85 eV, ε₁ is negative for one polarisation and positive for another. But to count as hyperbolic it has to be larger in size than ε₂ in both, and no such range is 0.05 eV wide. Within that stretch it comes nearest at 2.81 eV, where ε is −0.70 + 33i across c and 0.60 + 31i along c."]}, "run_times": {"this_property": ["r²SCAN single point with independent-particle optics (16 atoms, 256 k-points, 128-point k-mesh for the optics, 288 bands, k·p interpolation between the k-points): 3.1 min on 4 vCPUs (AMD EPYC)."]}}